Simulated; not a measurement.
{"formula": "TlNiF3", "space_group": "P6_3/mmc", "property": "lattice thermal conductivity", "of": {"temperature_K": 300}, "method": {"name": "the phonons' Boltzmann equation with three-phonon, four-phonon and isotope scattering but none by spins, and wave-like tunnelling between branches, on forces from r²SCAN+U", "program": "The DFT code, phono3py 4.13 and FourPhonon 1.3, with our own scripts for the force constants", "known_error": "In our test of r²SCAN near 300 K on 7 crystals with such strongly damped phonons, it was typically a factor of 1.4 from the measured value, and mostly too low. None of those was a metal or a magnet, or held hydrogen."}, "notes": ["The crystal is taken as perfectly ordered, and any mixing of its elements on one kind of site, as in a solid solution, would usually lower the conductivity, and greatly if their masses differ widely.", "The conductivity is a mean over directions, for the perfect lattice as it is at 0 K, whether or not that survives to this temperature.", "The force constants were fitted to the forces in 44 randomly displaced supercells, with Born charges found by perturbation theory with PBEsol+U, on the crystal as relaxed in that, with a U of 6.2 eV on Ni.", "The forces are those of the ferrimagnetic state that was calculated, at 0 K. Heat that the spins carry is left out, and so is their scattering of phonons. That scattering would lower the lattice's part, above all where the spins are disordered. In our test at 300 K, MnF₂, MnO and MnTe, and NiO and Fe₂O₃ with a U, came out at 0.7 to 1.4 times their measured conductivities, but Cr₂O₃ at 3.4 times.", "The strongest bonds set the cubic forces' share, which says little of a loosely held atom.", "The carriers' medians are weighted by the heat that each mode carries, and that of the free path needn't be the product of the other two. These medians follow whichever modes still carry the heat, so more scattering can raise them.", "Branches are counted from the lowest at each wavevector.", "The phonons' mesh has 147 wavevectors, and a listed mode's share of the heat is that of all its equivalent wavevectors together. The modes nearest Γ also stand for the longer waves that the mesh misses, so their shares, and those of the lowest frequencies, depend on the mesh. The four-phonon rates are sampled at random, so the lifetime and share of a mode that is scattered mostly that way can be far off.", "Tunnelling between branches is in the conductivity, and is left out of the shares of the heat and of the medians.", "An element's sites are numbered in the order in which the structure lists them.", "The heat capacity and the diffusivity too are the vibrations' alone.", "Wavevectors q are in the reciprocal axes of the conventional cell.", "The vibrations are calculated without spin–orbit coupling, which can shift them with such heavy atoms.", "The remaining notes are on the crystal's structure and ground state.", "In our tests on five chlorides and bromides, the gap in r²SCAN with a U was up to 1.5 eV too narrow. We have tested no fluoride, whose gap may be several eV too narrow.", "r²SCAN+U can choose the wrong magnetic order, or give one to a crystal that really has none."], "caution": "Some of these results are doubtful; see the notes after them.", "values": {"conductivity_W_per_m_K": 1.6, "conductivity_by_axis_W_per_m_K": {"a": 1.5, "b": 1.5, "c": 1.8}, "isotopically_pure_conductivity_W_per_m_K": 1.6, "conductivity_in_100_nm_grains_W_per_m_K": 1.3, "conductivity_by_axis_within_one_100_nm_grain_W_per_m_K": {"a": 1.2, "b": 1.2, "c": 1.5}, "frequency_below_which_heat_is_carried_in_100_nm_grains_cm-1": {"50%": 43, "90%": 239}, "percent_of_heat_by_the_lowest_three_branches_in_100_nm_grains": 42, "lattice_thermal_diffusivity_mm2_per_s": 0.6, "isochoric_heat_capacity_MJ_per_m3_K": 2.63, "heat_carriers": {"median_free_path_nm": 17, "median_speed_km_per_s": 1.7, "median_lifetime_ps": 9.7, "percent_of_heat_capacity_that_carries_half_the_heat": 0.5}, "frequency_below_which_heat_is_carried_cm-1": {"50%": 34, "90%": 216}, "percent_of_heat_by_frequency_cm-1": {"0 to 50": 65, "50 to 100": 8, "100 to 150": 10, "150 to 200": 6, "200 to 250": 5, "250 to 300": 4, "over 300": 3}, "percent_of_heat_by_branch": {"1": 17, "2": 17, "3": 15, "4": 2, "5": 12, "6": 0, "7 to 90": 36}, "modes_that_carry_the_most_heat": [{"branch": 3, "at": "q = (1/7, 0, 0)", "equivalent_wavevectors": 6, "frequency_cm-1": 35, "speed_km_per_s": 3.3, "lifetime_ps": 19, "percent_of_heat": 13.2}, {"branch": 1, "at": "q = (1/7, 0, 0)", "equivalent_wavevectors": 6, "frequency_cm-1": 18, "speed_km_per_s": 1.8, "lifetime_ps": 30, "percent_of_heat": 6.3}, {"branch": 5, "at": "q = (0, 0, 1/3)", "equivalent_wavevectors": 2, "frequency_cm-1": 30, "speed_km_per_s": 3.4, "lifetime_ps": 26, "percent_of_heat": 6.2}, {"branch": 1, "at": "q = (1/7, 0, 1/3)", "equivalent_wavevectors": 12, "frequency_cm-1": 23, "speed_km_per_s": 1.6, "lifetime_ps": 19, "percent_of_heat": 5.5}, {"branch": 2, "at": "q = (1/7, 0, 1/3)", "equivalent_wavevectors": 12, "frequency_cm-1": 23, "speed_km_per_s": 1.7, "lifetime_ps": 18, "percent_of_heat": 5.4}, {"branch": 5, "at": "q = (1/7, 0, 1/3)", "equivalent_wavevectors": 12, "frequency_cm-1": 43, "speed_km_per_s": 2.3, "lifetime_ps": 8.6, "percent_of_heat": 5.2}, {"branch": 2, "at": "q = (1/7, 0, 0)", "equivalent_wavevectors": 6, "frequency_cm-1": 18, "speed_km_per_s": 1.7, "lifetime_ps": 22, "percent_of_heat": 4.5}, {"branch": 1, "at": "q = (0, 0, 1/3)", "equivalent_wavevectors": 2, "frequency_cm-1": 16, "speed_km_per_s": 1.9, "lifetime_ps": 34, "percent_of_heat": 2.6}], "heat_capacity_weighted_anharmonic_linewidth_percent_of_frequency": 4.1, "cubic_forces_at_classical_thermal_displacements_percent_of_harmonic": 21, "four_phonon_percent_of_heat_carrying_phonons_scattering": 16, "tunnelling_percent_of_conductivity": 28}, "structure": {"cell": {"a": 5.857, "c": 14.327}, "sites": [["Tl", "2b", 0, 0, 0.25], ["Tl", "4f", "1/3", "2/3", 0.0949], ["Ni", "2a", 0, 0, 0], ["Ni", "4f", "1/3", "2/3", 0.6545], ["F", "6h", 0.5183, 0.0366, 0.25], ["F", "12k", 0.1658, 0.3316, 0.5794]], "relaxed_in": "r²SCAN+U (U = 2.4 eV on Ni)", "starting_structure": "a calculated one from the Materials Cloud three-dimensional crystals database, as copied in the data set Massive Atomic Diversity"}, "ground_state": {"method": "r²SCAN+U", "program": "dft", "energy_above_hull_meV_per_atom": 0, "magnetic_order": "ferrimagnetic"}, "notes_on_the_results": {"notes": ["The conductivity would be 15% higher without four-phonon scattering, and unchanged in the relaxation-time approximation.", "Our own correction for the longest sound waves, which phono3py's mesh samples poorly, gives 15% of the conductivity.", "The grains' walls are taken to scatter every phonon. The conductivity in grains includes 0.44 W/(m K) of tunnelling, which was calculated again with the walls' scattering added to the modes' widths. The values by axis within one grain include tunnelling.", "Tunnelling isn't calculated again for the mean values without four-phonon scattering and with one isotope of each element, but is held at 0.44 W/(m K).", "By the fitted force constants, the lowest optical mode at Γ is 38 cm⁻¹, moving the atoms mostly perpendicular to c, with 93% of its kinetic energy on Tl (58% on Tl1 and 34% on Tl2); and the lowest mode of the waves that double the cell, at A, is 23 cm⁻¹, moving the atoms mostly perpendicular to c, with 73% of its kinetic energy on Tl (48% on Tl2 and 25% on Tl1), 14% on Ni and 13% on F. Under 40 cm⁻¹ the fit can be off by tens of cm⁻¹, and can hide a weak instability. A mode can be low because its atoms are heavy, so these shares needn't show which atom is held most loosely.", "At 300 K its phonons are strongly damped. Heat then also shifts their frequencies, which is left out, and can change the value by a third or more.", "A separate calculation of its harmonic spectrum, by frozen waves, found no imaginary mode at its own wavevectors."]}, "run_times": {"this_property": ["Drawing of randomly displaced supercells: 2 s on 4 vCPUs (AMD EPYC).", "r²SCAN+U single point, 48 runs (spin-polarised): from 26 s (90 atoms, 3 k-points) to 2.5 min (150 atoms, 6 k-points) on 16 vCPUs (AMD EPYC), summing to 48 min.", "PBEsol+U single point (30 atoms, 32 k-points, spin-polarised): 27 s on 4 vCPUs (Intel Xeon).", "PBEsol+U relaxation, 2 runs (30 atoms, spin-polarised): 16 s (147 k-points, 2 steps) and 17 s (32 k-points, 5 steps) on 16 vCPUs (AMD EPYC).", "PBEsol+U single point with band energies, 3 runs (30 atoms, 147 k-points, spin-polarised): from 26 s (bands at 24 k-points) to 34 s (bands at 36 k-points) on 16 vCPUs (AMD EPYC), summing to 92 s.", "PBEsol+U DFPT permittivity and Born charges with their ground state (30 atoms, 32 k-points, further k-points of its own for the field's response, spin-polarised): 1.9 min on 16 vCPUs (AMD EPYC).", "phono3py and FourPhonon, phonon Boltzmann transport with three-phonon scattering and randomly sampled four-phonon processes, after a fit of force constants to given forces (30 atoms, 147 three-phonon q-points): 3.9 min on 16 vCPUs (AMD EPYC).", "Together these used 15 vCPU-hours."]}}